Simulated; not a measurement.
{"formula": "Sr2GeSbTe5", "space_group": "Cmc2_1", "property": "Mössbauer parameters", "of": {"nucleus": "121Sb"}, "method": {"name": "r²SCAN+rVV10", "program": "dft", "known_error": "In our tests its isomer shifts missed 16 measured ones by 0.5 mm/s on average, and its quadrupole couplings missed 83 measured ones of various elements, three of them Sb's, by 10% in the median."}, "notes": ["The parameters are for atoms at rest. Velocities are for the γ ray of 37.13 keV. The coupling is eQVzz, for the ground level's tabulated quadrupole moment Q of −543 mb (Stone, IAEA, INDC(NDS)-0833, 2021).", "The isomer shift is against InSb, from the density at the nucleus by a straight line that is fitted to the measured shifts of 16 sites. In our tests that line put InSb itself at +0.47 mm/s, and not at zero. How well it ranks similar crystals hasn't been tested.", "Spin–orbit coupling is left out, which can move the gradients at and beside Sb and Te. In our tests it moved some heavy elements' by next to nothing, and Bi's in Bi₂Se₃ by over half."], "values": {"sites": {"Sb": {"isomer_shift_mm_per_s": -6.56, "quadrupole_coupling_mm_per_s": 3.18, "Vzz_1e21_V_per_m2": -7.25, "asymmetry": 0.32, "Vzz_axis": "towards a neighbouring Te"}}}, "structure": {"cell": {"a": 4.623, "b": 19.739, "c": 13.11}, "sites": [["Sr", "4a", 0, 0.1125, 0], ["Sr", "4a", 0, 0.1214, 0.3698], ["Ge", "4a", 0, 0.4368, 0.2383], ["Sb", "4a", 0, 0.2121, 0.6571], ["Te", "4a", 0, 0.0448, 0.6363], ["Te", "4a", 0, 0.2828, 0.0044], ["Te", "4a", 0, 0.3118, 0.3206], ["Te", "4a", 0, 0.3573, 0.6825], ["Te", "4a", 0, 0.4992, 0.9141]], "relaxed_in": "r²SCAN+rVV10", "starting_structure": "a calculated one from the Alexandria database"}, "ground_state": {"method": "r²SCAN+rVV10", "program": "dft", "energy_above_hull_meV_per_atom": 52, "magnetic_order": "none"}, "notes_on_the_results": {"notes": ["By Löwdin's projections, Sb's valence shell holds 1.93 s and 2.65 p electrons, of which the p orbital along the axis of Vzz holds 0.90 electrons, and the two across it 0.88 each on average. These counts move charge from anions to cations, so they compare only between sites with like neighbours, and to about 0.03 electron. In our tests an imbalance of under 0.2 electron followed the gradient poorly. In a few test crystals an s electron was worth about −19 mm/s of shift, and a p electron +1."]}, "run_times": {"this_property": ["r²SCAN+rVV10 single point with electric field gradients, 2 runs (18 atoms): 41 s (144 k-points) and 74 s (432 k-points) on 16 vCPUs (Intel Xeon).", "r²SCAN+rVV10 single point (18 atoms, 144 k-points): 68 s on 16 vCPUs (Intel Xeon).", "Together these used 49 vCPU-minutes."]}}